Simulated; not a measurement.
{"material": "amorphous Si₈₆Ge₁₄ oxide", "family": "silicate glasses and oxynitrides", "design": {"base": "Si", "second": "Ge", "second_percent": 14, "third": null, "third_percent": 0, "fourth": null, "fourth_percent": 0, "nitrogen": 0}, "nominal_atomic_percent": {"Ge": 4.67, "O": 66.67, "Si": 28.67}, "method": "One cell of this glass, which learned potentials quenched from the melt and DFT then relaxed. One cell's values scatter about the glass's. Springs kept the hot anions from pairing. So fast a quench leaves more disorder than a real glass has, and the composition may really crystallise or unmix. VASP then calculated the cells in r²SCAN+rVV10 at one k-point, without spin. A cell counts as relaxed if no force is over 0.15 eV/Å. A learned potential proposes how the ions follow a strain or a field, and directions in which it slides are pinned. That can leave one cell's modulus a fifth too high. The moduli are Voigt's averages, an upper bound. Neighbours are counted within 1.32 times the cation's usual distance to its three nearest anions, and their means are over the cations. The mean bond length averages each kind of bond's median. The formation energy is from the elements' crystals and molecules, whose runs had their own cutoff and k-meshes, with no correction. The electrons' responses are plain r²SCAN's. The spectrum is of independent electrons on a finer mesh, with the empty bands raised by HSE06's shift. Tauc's line is fitted where α is 30,000 to 100,000 per cm, and no gap is given where it ends well below the cells' lowest transitions. The index is at 633 nm, from ε∞ in a finite field, with that spectrum's dispersion.", "check_against_measurements": {"summary": "Against measurements on dense films and bulk glasses of oxides and oxynitrides, this method's mean error, and its root-mean-square error in a change, were: density 1% low and 5% (45 cases); Young's modulus 18% low and 21% (29 cases); index 1% high and 3% (34 cases); dielectric constant κ 3% low and 37% (76 cases); Tauc gap 13% low and 23% (31 cases, and 1 with no value). Over amorphous materials of all sorts, they were 1% high and 2% for 50 bond lengths, and 1% high and 13% for 53 coordination numbers. No formation energy or thermal conductivity was compared.", "properties": {"density": {"bar": "met", "least_change_taken_as_resolved": "12%"}, "Young's modulus": {"bar": "missed, with an error in a change of 21% (23% among films), against a bar of 11% and 64% for predicting no change", "least_change_taken_as_resolved": "26%"}, "refractive index": {"bar": "missed, with an error in a change of 4.1% among films, against a bar of 3.5% and 19% for predicting no change", "least_change_taken_as_resolved": "7%"}, "dielectric constant κ": {"bar": "missed, with an error in a change of 37% (45% among films), against a bar of 15% and 90% for predicting no change", "least_change_taken_as_resolved": "45%"}, "Tauc gap": {"bar": "missed, with an error in a change of 23%, against a bar of 9% and 39% for predicting no change", "least_change_taken_as_resolved": "26%"}, "mean bond length": {"bar": "missed, with an error in a change of 2.7% among films, against a bar of 2% and 22% for predicting no change", "least_change_taken_as_resolved": "4%"}, "mean coordination number": {"bar": "missed, with an error in a change of 13% (15% among films), against a bar of 10% and 69% for predicting no change", "least_change_taken_as_resolved": "17%"}}}, "atoms_in_the_cell": {"Ge": 4, "O": 66, "Si": 29}, "density_g_per_cm3": 2.412, "youngs_modulus_gpa": 63.231, "mean_coordination": 4.0, "mean_bond_length_angstrom": 1.637, "formation_energy_ev_per_atom": -2.813, "static_dielectric_constant": 4.02, "refractive_index": 1.481, "tauc_gap_ev": 6.638, "bulk_modulus_gpa": 34.931, "shear_modulus_gpa": 26.384, "electronic_dielectric_constant": 2.171, "hse06_gap_between_levels_at_gamma_ev": 6.52, "failures": [], "structure_from_the_learned_potential": {"cubic_cell_side_angstrom": 11.448, "positions_angstrom": {"Ge": [[6.784, 1.345, 4.347], [6.018, 3.137, 6.92], [0.42, 2.026, 7.818], [9.75, 6.131, 4.906]], "O": [[4.975, 7.496, 9.4], [4.451, 0.445, 7.957], [4.218, 11.195, 3.041], [3.962, 9.673, 5.266], [3.159, 4.163, 0.524], [10.077, 5.364, 3.391], [6.023, 11.283, 1.088], [8.386, 3.403, 1.816], [5.049, 1.594, 10.246], [8.183, 1.111, 3.356], [1.048, 2.58, 4.532], [11.4, 5.543, 9.986], [1.116, 1.61, 2.101], [5.741, 1.832, 3.049], [11.236, 6.731, 5.604], [0.413, 0.315, 11.38], [5.386, 8.874, 0.243], [9.598, 7.493, 10.669], [6.751, 8.802, 4.072], [0.133, 9.094, 4.308], [6.004, 10.709, 9.923], [0.34, 3.756, 8.145], [6.199, 6.9, 2.336], [4.309, 2.812, 6.835], [7.478, 7.1, 7.222], [9.179, 10.071, 3.854], [6.578, 6.249, 4.841], [8.719, 5.195, 5.935], [4.759, 4.032, 9.886], [2.961, 8.451, 10.792], [4.195, 1.86, 1.212], [3.563, 0.731, 5.45], [1.865, 3.209, 10.07], [0.678, 4.204, 2.344], [6.031, 11.353, 4.995], [10.02, 1.437, 1.49], [4.412, 7.45, 4.074], [7.882, 9.547, 11.369], [2.047, 1.513, 7.458], [3.004, 3.294, 3.018], [11.251, 10.688, 2.233], [7.004, 2.512, 5.613], [5.17, 4.418, 2.021], [8.35, 8.931, 8.836], [10.979, 6.215, 1.042], [9.273, 4.756, 11.109], [10.784, 2.007, 6.451], [0.864, 6.77, 3.207], [8.943, 7.582, 4.424], [8.206, 9.425, 6.227], [2.482, 5.383, 9.485], [11.108, 0.26, 4.594], [2.123, 7.774, 5.328], [7.13, 3.071, 10.959], [10.059, 2.643, 3.883], [6.643, 2.642, 8.464], [5.982, 9.187, 7.644], [3.369, 9.262, 8.336], [6.251, 4.839, 6.983], [11.206, 0.827, 8.91], [4.296, 7.46, 6.72], [3.415, 11.024, 10.249], [4.555, 6.437, 0.335], [1.122, 10.012, 9.518], [7.029, 5.418, 0.517], [10.13, 10.15, 10.235]], "Si": [[11.441, 0.649, 1.437], [7.983, 4.129, 0.404], [11.397, 5.635, 2.481], [6.361, 10.128, 11.411], [3.557, 1.365, 6.936], [7.514, 8.691, 7.499], [4.73, 0.202, 9.539], [1.438, 2.929, 2.997], [5.686, 5.785, 1.312], [1.052, 4.514, 9.394], [10.775, 10.373, 3.75], [5.929, 2.882, 9.896], [3.68, 8.089, 5.354], [5.048, 0.749, 2.035], [4.664, 8.326, 8.037], [0.722, 7.616, 4.59], [2.665, 9.671, 9.746], [3.938, 3.402, 1.713], [4.44, 11.071, 4.66], [11.429, 11.073, 9.987], [11.081, 1.853, 4.882], [8.264, 9.014, 4.654], [3.205, 4.174, 10.364], [9.138, 2.197, 2.613], [6.007, 7.368, 3.839], [4.456, 7.797, 10.922], [10.275, 6.043, 11.045], [7.244, 5.848, 6.246], [9.007, 8.99, 10.307]]}}, "structure_relaxed_by_dft": {"cubic_cell_side_angstrom": 11.417, "positions_angstrom": {"Ge": [[6.77, 1.343, 4.328], [5.993, 3.127, 6.901], [0.41, 2.032, 7.799], [9.709, 6.105, 4.888]], "O": [[4.972, 7.484, 9.381], [4.429, 0.431, 7.927], [4.209, 11.145, 3.028], [3.96, 9.633, 5.262], [3.139, 4.152, 0.534], [10.037, 5.35, 3.364], [6.017, 11.257, 1.083], [8.359, 3.412, 1.813], [5.037, 1.578, 10.219], [8.161, 1.102, 3.323], [1.039, 2.587, 4.549], [11.386, 5.542, 9.942], [1.143, 1.6, 2.123], [5.713, 1.829, 3.039], [11.189, 6.705, 5.601], [0.444, 0.324, 11.352], [5.344, 8.853, 0.258], [9.579, 7.478, 10.636], [6.715, 8.779, 4.064], [0.128, 9.077, 4.32], [5.985, 10.661, 9.891], [0.372, 3.774, 8.086], [6.203, 6.875, 2.318], [4.281, 2.805, 6.823], [7.457, 7.091, 7.197], [9.145, 10.046, 3.823], [6.551, 6.22, 4.825], [8.683, 5.165, 5.923], [4.761, 4.014, 9.869], [2.926, 8.41, 10.757], [4.17, 1.849, 1.201], [3.546, 0.727, 5.421], [1.867, 3.203, 10.029], [0.692, 4.191, 2.351], [6.021, 11.319, 4.986], [10.021, 1.461, 1.488], [4.389, 7.415, 4.046], [7.852, 9.5, 11.354], [2.024, 1.487, 7.434], [3.02, 3.287, 3.038], [11.227, 10.659, 2.225], [6.98, 2.523, 5.585], [5.179, 4.395, 2.002], [8.327, 8.918, 8.815], [10.97, 6.194, 1.03], [9.269, 4.74, 11.068], [10.721, 2.007, 6.45], [0.859, 6.756, 3.209], [8.91, 7.559, 4.402], [8.193, 9.414, 6.205], [2.503, 5.384, 9.46], [11.067, 0.272, 4.582], [2.114, 7.743, 5.331], [7.131, 3.044, 10.928], [10.014, 2.653, 3.888], [6.633, 2.613, 8.433], [5.96, 9.176, 7.612], [3.349, 9.225, 8.304], [6.215, 4.832, 6.987], [11.156, 0.851, 8.904], [4.299, 7.42, 6.7], [3.402, 10.978, 10.227], [4.532, 6.411, 0.335], [1.102, 9.993, 9.475], [7.01, 5.406, 0.473], [10.092, 10.144, 10.235]], "Si": [[0.018, 0.655, 1.44], [7.973, 4.119, 0.39], [11.372, 5.619, 2.473], [6.337, 10.092, 11.385], [3.535, 1.353, 6.91], [7.495, 8.683, 7.476], [4.714, 0.189, 9.508], [1.452, 2.923, 3.016], [5.681, 5.766, 1.293], [1.072, 4.521, 9.347], [10.741, 10.348, 3.74], [5.926, 2.859, 9.869], [3.672, 8.05, 5.339], [5.027, 0.74, 2.024], [4.654, 8.301, 8.011], [0.712, 7.596, 4.595], [2.641, 9.635, 9.713], [3.934, 3.389, 1.715], [4.431, 11.029, 4.648], [11.394, 11.058, 9.967], [11.035, 1.862, 4.883], [8.234, 8.994, 4.633], [3.208, 4.164, 10.343], [9.115, 2.206, 2.603], [5.987, 7.34, 3.821], [4.427, 7.772, 10.897], [10.263, 6.032, 11.004], [7.213, 5.828, 6.236], [8.982, 8.972, 10.286]]}}, "run_times": ["melt and quench on the learned potential PET-MAD-S 1.6 (with VASP's single points, to correct its pressure), 6 runs (99 to 102 atoms): 6,043 to 8,438 s each on 4 vCPUs (AMD EPYC).", "r²SCAN+rVV10 relaxation in VASP, 6 runs (99 to 102 atoms): 420 to 2,054 s each on 16 vCPUs (AMD EPYC, Intel Xeon).", "r²SCAN response to a field in VASP, 4 runs (99 to 102 atoms): 1,317 to 1,893 s each on 16 vCPUs (AMD EPYC).", "r²SCAN+rVV10 force constants in VASP, 4 runs (99 to 102 atoms): 794 to 1,789 s each on 16 vCPUs (AMD EPYC, Intel Xeon).", "r²SCAN+rVV10 elastic constants in VASP, 6 runs (99 to 102 atoms): 1,362 to 2,485 s each on 16 vCPUs (AMD EPYC).", "HSE06 levels in VASP, 4 runs (99 to 102 atoms): 157 to 307 s each on 16 vCPUs (AMD EPYC).", "r²SCAN optical spectrum in VASP, 4 runs (99 to 102 atoms): 490 to 1,256 s each on 16 vCPUs (AMD EPYC).", "r²SCAN response to a field in VASP (again, by damped steps, as the Born charges had missed their sum rule) (99 atoms): 1,747 s on 16 vCPUs (AMD EPYC)."]}